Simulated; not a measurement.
{"formula": "TiW3", "space_group": "Fm-3m", "property": "dilute substitutional solute", "of": {"solute": "Si"}, "method": {"name": "r²SCAN supercell, relaxed in a fixed cell and corrected for its strain", "program": "dft", "known_error": "In pure non-magnetic metals, plain r²SCAN missed 22 measured heats of solution by 0.13 eV on average and up to 0.5, 32 changes of volume by 0.6 Å³ and up to 3.8, with transition metals' the worst, and 18 bindings with a vacancy by 0.07 eV and up to 0.2, and all three heats at saturation were 0.3 to 0.7 eV too high; no compound was checked."}, "notes": ["One atom of Si took the place of one of W or Ti in a supercell of 64 atoms that repeats every 10.9 Å, and the atoms were relaxed in the fixed cell. Each of three unlike sites was calculated.", "No site between the atoms was calculated. Each relaxation kept its starting symmetry, so a lower form with less would have been missed. Zero-point motion and the entropy of vibrations are left out.", "An element's sites are numbered in the order in which the structure lists them.", "The values leave out spin–orbit coupling."], "caution": "The crystal's structure or ground state is in some doubt; see the notes after the results.", "structure": {"cell": {"a": 6.32}, "sites": [["Ti", "4a", 0, 0, 0], ["W", "4b", 0.5, 0.5, 0.5], ["W", "8c", 0.25, 0.25, 0.25]], "relaxed_in": "r²SCAN", "starting_structure": "an ordered model of a disordered alloy, made by putting other elements into a structure from the Materials Project or the Crystallography Open Database and relaxing it with the learned potential PET-OMat"}, "values": {"replaces": "W", "site": ["W", "8c", 0.25, 0.25, 0.25], "heat_of_solution_from_its_element_eV": -0.76, "chemical_potential_of_the_replaced_atom_for_that_heat_from_its_element_eV": -0.11, "heat_of_solution_at_saturation_eV": 1.38, "change_of_volume_Å3_per_solute_atom": -2.3, "strongest_binding_with_a_neighbouring_vacancy_that_is_not_rare_at_that_chemical_potential_eV": 0.44, "that_vacancy_is_of": "W"}, "ground_state": {"method": "r²SCAN", "program": "dft", "energy_above_hull_meV_per_atom": 35, "magnetic_order": "none"}, "notes_on_the_results": {"notes": ["Its heat of solution on W2 is −0.76 eV, counted from Si (space group Fd-3m), so dissolving it gives off heat. That is for the growth of the host that favours the solute most, with a chemical potential, counted from the element at 0 K, of −0.11 eV for W, in equilibrium with elemental Ti. It would be 0.49 eV on Ti and 0.54 eV on W1, in the growth that favours each. At saturation the heat on W2 is 1.38 eV, with chemical potentials, counted from the elements at 0 K, of −2.14 eV for Si and −0.11 eV for W, in equilibrium with solid TiW₄ from our own calculations and solid Ti₂Si (structure by analogy). That heat depends on how stable solid TiW₄ and solid Ti₂Si really are, for which only a predicted structure was used. The higher that is, the less dissolves. The host lies 35 meV per atom above its competing phases, which set the chemical potentials. Its own atoms' are on average that much higher, and one element's may be several times that, which would shift the heats.", "Relaxing moves the nearest atoms: 4 Ti by 0.01 Å inwards on average; 10 W by 0.01 Å inwards on average. By the cell's stress and the host's bulk modulus, each atom of Si would shrink the crystal by 2.3 Å³, or 15% of a mean atom's volume. No moment was put on the solute.", "Its binding energy with a vacancy of W2 at 3.16 Å is 0.44 eV, so they attract. There the Si, which is on W2, moves 0.08 Å away from the empty site. With other neighbours it is 0.60 eV for W1 at 2.74 Å and 0.44 eV for Ti at 2.74 Å. Each is counted from the solute and the vacancy in cells of their own, with every cell corrected for its strain. A lone vacancy takes 3.29 eV on W2, 3.75 eV on Ti and 5.26 eV on W1, in the growth for which the heat of solution is given. A kind that takes over 0.3 eV more than the cheapest is rare, and its binding doesn't count.", "The remaining notes are on the crystal's structure and ground state.", "Another structure of this formula, one built by analogy with a form of TiMo₃, in space group Immm, lies 12 meV per atom below the crystal."]}, "run_times": {"this_property": ["Choice of a supercell: 2 s on 16 vCPUs (Intel Xeon).", "r²SCAN single point, 3 runs (4 atoms, 3,456 k-points): 7 to 8 s each on 4 vCPUs (AMD EPYC), summing to 23 s.", "r²SCAN single point, 18 runs: from 37 s (63 atoms, 3×3×3 k-mesh, spin-polarised) to 4.8 min (63 atoms, 6×6×6 k-mesh) on 16 vCPUs (AMD EPYC), summing to 29 min.", "r²SCAN relaxation in a fixed cell, 18 runs (3×3×3 k-mesh): from 18 s (64 atoms, 3 steps) to 2.0 min (63 atoms, 6 steps) on 16 vCPUs (AMD EPYC), summing to 15 min.", "Together these used 12 vCPU-hours.", "Its runs, timed or not, include those on the perfect crystal, but not any shared ones behind its elements' energies and its competing phases."]}}